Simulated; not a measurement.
{"formula": "Mn3Fe2Ge3O12", "space_group": "Ia-3d", "property": "band gap", "method": {"name": "HSE06, without phonons or spin–orbit coupling", "program": "dft", "known_error": "In our tests on 44 magnetic insulators of 3d metals, HSE06 missed the measured gap, mostly an edge of absorption, by 0.7 eV on average, and was usually too wide."}, "notes": ["The least direct gap is taken within one spin.", "HSE06's band edges were sought on its k-mesh, at points where the ground state's bands lie at or near their edges, and where its own levels pointed to a narrower gap. So a place that symmetry doesn't fix is usually taken from those bands, and is only rough.", "Excitations within a partly filled d shell can absorb light far below this gap.", "Coordinates of k are in the reciprocal axes of the conventional cell.", "The remaining notes are on the crystal's structure and ground state.", "r²SCAN+U can choose the wrong magnetic order, or give one to a crystal that really has none."], "values": {"band_gap_eV": 3.25, "gap_type": "indirect, but nearly direct", "valence_top_at": "near k = (0.36, 0, 0)", "conduction_bottom_at": "Γ", "least_direct_gap_eV": 3.26, "least_direct_gap_at": "Γ", "sizes_of_the_largest_moments_within_atomic_spheres_μB": {"Mn": 4.42, "Fe": 4.08}}, "structure": {"cell": {"a": 12.104}, "sites": [["Mn", "24c", 0.125, 0, 0.25], ["Fe", "16a", 0, 0, 0], ["Ge", "24d", 0.375, 0, 0.25], ["O", "96h", 0.0304, 0.0544, 0.6539]], "relaxed_in": "r²SCAN+U (U = 1.7 eV on Mn and 2.5 eV on Fe)", "starting_structure": "a measured one from the Crystallography Open Database"}, "ground_state": {"method": "r²SCAN+U", "program": "dft", "energy_above_hull_meV_per_atom": 16, "band_gap_eV": 2.31, "magnetic_order": "ferrimagnetic"}, "notes_on_the_results": {"notes": ["At their nearest, the two edges' k-points lie 0.19 Å⁻¹ apart.", "Both edges belong to the majority spin."]}, "run_times": {"this_property": ["HSE06 single point with band energies (80 atoms, 2×2×2 k-mesh, bands at 1 k-point, spin-polarised): 77 s on 32 vCPUs (AMD EPYC)."]}}